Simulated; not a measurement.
{"formula": "AcNpPO2", "space_group": "Cmcm", "property": "orbital make-up of the electronic states", "method": {"name": "r²SCAN, with Löwdin's projections of the states", "program": "our DFT code", "known_error": "In our tests on 61 crystals, our DFT code and VASP agreed within 0.05 eV on a centre and 1 point on a share nine times in ten, but another choice of orbitals often changes a share by 10 to 60% of itself, and typically moves a centre by 0.1 eV, or by 0.3 for an early metal's d and 0.7 for a metal's p."}, "notes": ["Our DFT code projects the states on free atoms' orbitals, made orthogonal by Löwdin's method, and our own script averages over energy, so counts and shares are approximate.", "A shell's centre is the mean energy of the middle 80% of its filled states, over all its element's atoms, and its marks are the means around their 10% and 90% points. Its count includes its share of the bonds, so a formally empty shell has one too.", "What a shell has below the lowest energy that is counted, as in the 2s bands of N, O and F, is left out, so its count can be short.", "Energies are from the Fermi level, and states are counted down to −12 eV. A shell may have gaps between its marks, so its centre is a mean and needn't be a level. Weight in a distant band can pull a mark far out, and the centre too.", "In reality the 5f states of Np are much changed by spin–orbit coupling and by correlation, which are left out, so their figures are only a rough guide.", "Densities of states are of both spins, and are converged to about 5%, except beside narrow peaks and in dips. Those at the Fermi level are averaged over about 0.1 eV, so beside a steep edge they take in its tail.", "The rest of the states lies in shells that aren't named, such as most elements' outer s, or in no orbital, as between the atoms. Most metals' empty p shells aren't projected on, so their neighbours' counts and shares take in part of that weight.", "The d shells of Ac and Np are wide enough to take in part of the neighbours' states, so their weight in the filled states and at the Fermi level can be too high.", "The f shell of Ac is empty in the free atom, so its count is mixed in from other states, and its weight in the filled states and at the Fermi level depends much on the projection.", "The remaining notes are on the crystal's structure and ground state.", "A partly filled 5f shell has several states in r²SCAN, and a calculation can end in one that is up to 0.1 eV per atom above the lowest, with another gap and another ranking of the magnetic orders.", "The ground state's moments on neptunium are the spins alone, without the orbital moments that spin–orbit coupling brings. The real moments on neptunium, and their order, may be quite different, or they may vanish.", "DFT can miss strong correlation in the 5f bands of neptunium, so the real states at the Fermi level may be quite different.", "Without a U, r²SCAN can turn an insulating oxide or halide with moments into a metal.", "r²SCAN can give a metal moments that are too large, or that the real one lacks, and can choose the wrong order."], "caution": "The crystal's structure or ground state is in some doubt; see the notes after the results.", "values": {"filled_shells": {"Ac 6d": {"electrons_per_atom": 1.2, "centre_eV": -4.18, "lower_mark_eV": -7.0, "upper_mark_eV": -1.9}, "Ac 5f": {"electrons_per_atom": 0.4, "centre_eV": -3.92, "lower_mark_eV": -6.9, "upper_mark_eV": -1.6}, "Np 6d": {"electrons_per_atom": 2.1, "centre_eV": -4.07, "lower_mark_eV": -8.8, "upper_mark_eV": -1.4}, "Np 5f": {"electrons_per_atom": 3.9, "centre_eV": -1.42, "lower_mark_eV": -3.9, "upper_mark_eV": -0.6}, "P 3p": {"electrons_per_atom": 3.6, "centre_eV": -2.31, "lower_mark_eV": -3.7, "upper_mark_eV": -1.5}, "O 2p": {"electrons_per_atom": 4.6, "centre_eV": -4.5, "lower_mark_eV": -5.5, "upper_mark_eV": -3.3}}, "states_at_the_fermi_level_per_eV_per_atom": 0.007, "mean_states_per_eV_per_atom_in_ranges_from_the_fermi_level": {"−1.5 to 0 eV": 0.45, "−0.3 to 0 eV": 0.02, "0 to 0.3 eV": 0.034, "0 to 1.5 eV": 0.64}, "shares_at_the_fermi_level_percent": {"Np 6d": 41, "Np 5f": 40, "P 3p": 11, "O 2p": 2, "Ac 6d": 2, "Ac 5f": 2, "the rest": 2}, "states_at_the_fermi_level_per_eV_per_atom_of_its_element": {"Ac 6d": 0.001, "Ac 5f": 0.001, "Np 6d": 0.014, "Np 5f": 0.013, "P 3p": 0.004, "O 2p": 0.0}}, "structure": {"cell": {"a": 4.073, "b": 12.299, "c": 7.717}, "sites": [["Ac", "4c", 0, 0.2692, 0.25], ["Np", "4a", 0, 0, 0], ["P", "4c", 0, 0.5382, 0.25], ["O", "8f", 0, 0.1657, 0.5563]], "relaxed_in": "r²SCAN", "starting_structure": "a calculated one from the Alexandria database"}, "ground_state": {"method": "r²SCAN", "program": "our DFT code", "energy_above_hull_meV_per_atom": 6, "magnetic_order": "ferromagnetic", "kind_of_order_is_decided_in_this_method": false}, "notes_on_the_results": {"notes": ["Within 1.5 eV of the Fermi level the density of states, per eV and atom and averaged over about 0.1 eV, is highest (1.56) at +1.00 eV. Within 1.5 eV of the Fermi level it is lowest (0.005) at −0.05 eV.", "The remaining notes are on the crystal's structure and ground state.", "The magnetic order is undecided, since the lowest states are too close to rank with confidence."]}, "run_times": {"this_property": ["Our DFT code, r²SCAN single point with density of states (10 atoms, 256 k-points, 2,601-point k-mesh for the density of states, spin-polarised): 67 s on 16 vCPUs (AMD EPYC)."]}}